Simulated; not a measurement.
{"formula": "LiAlGe", "space_group": "F-43m", "property": "point defect", "of": {"defect": "Li vacancy"}, "method": {"name": "HSE06 supercell at one k-point, with the atoms held where r²SCAN left them after a search in PBEsol, and corrected for its size", "program": "VASP 6.6.1, with our DFT code for the band gap and the permittivities, and pydefect 0.10.1 for the correction"}, "notes": ["Charges from +1 to −1 were calculated, in a supercell of 48 atoms whose images lie 10.3 Å apart. There, at one mean-value k-point, away from Γ, VASP relaxed five defect structures with PBEsol, and then, with r²SCAN, the best at each charge that the defect held. A relaxation stops, often at its first step in the second functional, once it is predicted to gain under 4 meV more in the first or 8 meV in the second, and that gain is counted. One that runs out of steps may have up to 50 meV left. The size correction (after Kumagai and Oba) uses a static permittivity of 16.9.", "A shallow level's depth isn't the hybrid's own, since the model takes its mass and permittivity from the study in r²SCAN."], "caution": "Some of these results are doubtful; see the notes after them.", "values": {"host_band_gap_eV": 0.42, "stable_charges": [0, -1], "transition_levels": [{"charges": "0/-1", "above_valence_band_eV": 0.02, "below_conduction_band_eV": 0.4, "kind": "shallow acceptor"}]}, "structure": {"cell": {"a": 5.968}, "sites": [["Li", "4a", 0, 0, 0], ["Al", "4b", 0.5, 0.5, 0.5], ["Ge", "4c", 0.25, 0.25, 0.25]], "relaxed_in": "r²SCAN", "starting_structure": "a measured one from the Crystallography Open Database"}, "ground_state": {"method": "r²SCAN", "program": "our DFT code", "energy_above_hull_meV_per_atom": 0, "magnetic_order": "none"}, "notes_on_the_results": {"notes": ["VASP then ran HSE06 on two of the defect's structures and on the perfect cell, with the atoms held. Those are the states that were stable in r²SCAN or might become so, and the hybrid hasn't tested any other charge. The valence-band top is the perfect cell's highest level, moved by r²SCAN's step from its k-point to the true top, and the gap of 0.4 eV is HSE06's by our DFT code.", "As the Fermi level rises through the gap, the defect's charge goes from 0 to −1. (0/−1) is shallow: no deeper state of its hole was found, and a hydrogen-like model with a calculated band mass of 0.41 free-electron masses binds it by roughly 0.02 eV. No positive state was found to be stable in the gap.", "Counting from the valence-band top, the study from r²SCAN's energies, in the same gap, has (0/−1) shallow, about 0.02 eV from the valence-band top by a hydrogen-like model.", "At a charge of −1, its 4 nearest Ge (at first 2.58 Å away) move about 0.05 Å inwards, and its 6 nearest Al (at first 2.98 Å away) move about 0.05 Å inwards.", "In HSE06 some of the charge is in a band at a charge of 0, so that state is left out.", "These further numbers aren't settled. A state at a charge of 0 isn't counted, since some of the charge is in a band. If it is counted, then by HSE06's own states, at 0 and −1, (0/−1) lies 0.47 eV inside the valence band. The energy of so spread a hole depends on the cell. At its one k-point, the perfect crystal's highest filled level lies 0.82 eV below the valence-band top, and the hole gains up to 0.15 eV by exchange with itself.", "The remaining notes are on the crystal's structure and ground state.", "Learned potentials relaxed some other structures of this formula and put them higher, and DFT didn't calculate them, so one may still be lower.", "In r²SCAN, a gap as narrow as this crystal's is often half the real one, or less."], "on_the_method": {"known_error": "This sort of defect wasn't checked systematically, but donors' levels deeper than 0.1 eV were 0.3 eV from measured ones on average, and anion vacancies' 0.5 eV."}}, "run_times": {"this_property": ["Our DFT code, r²SCAN single point (3 atoms, 6×6×6 k-mesh): 4 s on 4 vCPUs (AMD EPYC).", "Our DFT code, HSE06 single point with band energies (3 atoms, 7×7×7 k-mesh, bands at 2 k-points): 19 s on 16 vCPUs (AMD EPYC).", "Our DFT code, r²SCAN single point with band energies (3 atoms, 7×7×7 k-mesh, bands at 4 k-points): 5 s on 4 vCPUs (AMD EPYC).", "Our DFT code, r²SCAN DFPT Γ-point phonons, permittivity and Born charges with their ground state (3 atoms, 7×7×7 k-mesh, 10×10×10 k-mesh for the density and further k-points of its own for the field's response): 20 s on 4 vCPUs (AMD EPYC).", "pydefect, finite-size charge corrections, 5 runs: 2 s each on 4 vCPUs, summing to 10 s.", "Its runs, timed or not, include those on the perfect crystal, and the semilocal search for the defect's structures."]}}